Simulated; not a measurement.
{"title": "The residual resistivity of Ir (fcc) with Rh on sites of Ir, 5.8 for each 100 of all its sites", "composition, at.%": {"Ir": 94.2, "Rh": 5.8}, "the perfect crystal": "Ir (fcc), Fm-3m (225)", "series": ["The residual resistivity of Ir (fcc) with Rh on sites of Ir", "The residual resistivity of Ir (fcc) with defects, about 6 for each 100 of all the crystal's sites", "The residual resistivity of metals with Rh on sites of the host, about 6 for each 100 of all the crystal's sites"], "method": "The Kubo–Greenwood formula, summed by our own script on the levels and velocities of plane-wave PAW DFT in VASP 6.6.1, in r²SCAN, PBEsol and LDA, all on structures that PBEsol relaxed at 400 eV on 2×2×2 k-points. Each method has one self-consistent run on each cell, on 8 other inequivalent k-points, at 400 eV, with a Gaussian smearing of 0.1 eV and the PBE PAW datasets Rh and Ir. The runs have no spin, and no moments were tried. A periodic cell conducts perfectly by itself, so each one's conductivity, as a mean over directions, was summed with an added scattering rate η of 0.1 to 0.5 eV (a Lorentzian's half width), and fitted to 1/(ρ + aη) + cη. The result is the cells' mean ρ, and the extrapolation is our own. The atoms are at rest, so it leaves out phonons, as well as grain boundaries, surfaces, spin–orbit coupling and localisation beyond the cell.", "structures found by": "Three supercells of different shapes each had 208 Ir sites. In each, 12 random Ir atoms were replaced by Rh. Each cell was shaken and relaxed on the learned potential PET-MAD, and PBEsol then relaxed its atoms and its cell. The disorder is frozen in, and wasn't annealed. We didn't calculate whether the crystal would hold so much, or would hold it in this form, so a real film may instead have other defects, clusters or a second phase.", "our tests": "We compared about 680 of our results with about 3 defects for each 100 sites, in PBEsol, with the dilute limit by another method and program, which they needn't match exactly. In hosts with ample carriers, about 530 defects with no spin gave a median of 0.99 times that limit, with four fifths between 0.78 and 1.22 times, and all between 0.3 and 2.5. Another 70 weak scatterers, whose limit is under 5 µΩ·cm, gave 0.8 to 2.3 times, and 34 that were run with spin 0.2 to 1.9. In semimetals and other hosts with few carriers, 46 gave 0.1 to 3.3 times. That leaves out the cases that we call unresolved and ten whose guests lay in another place, and no larger amount was compared. The functionals share these errors, so their spread is no bound on them.", "lab check": "This method narrowly passed its lab check on crystals. r²SCAN (or PBEsol, for three with moments) was off by a factor of 1.32 on average, where our limit for passing is 1.35, against the measured residual resistivities of 21 crystals with 2 to 26% of vacancies or solutes. It gave 0.6 to 1.3 times the measured value, but 3.5 times for one nitride whose perfect crystal is unstable. It put in the right order all ten pairs that differ only in amount, and whose measured values differ by over 20%. None had interstitials or exchanged atoms, and none was of NiAl, TiN, Ru, Mo, Rh or Ir.", "doubts": ["The perfect crystal should give zero, but gives 0.098 µΩ·cm in r²SCAN, 0.1 µΩ·cm in PBEsol and 0.1 µΩ·cm in LDA, as the fit can take low transitions between a crystal's own bands for scattering. This value may be too high by about as much.", "Spin–orbit coupling, which these values lack, raised the resistivity of a lone defect of their sort by 60% in our other runs.", "Some of these results are doubtful; see the notes after them."], "the methods' range, as % of their mean": 9, "each element's rough share of the states at the Fermi level within the atoms' spheres, in r²SCAN, %": {"Ir": 93, "Rh": 7}, "the first cell": {"vectors, Å": [[3.836, -9.576, 9.576], [3.831, -7.664, -11.492], [13.41, 5.743, 0.003]], "atoms, Å": [["Rh", 17.24, -11.5, -1.91], ["Rh", 9.58, -7.67, -5.75], ["Rh", 11.5, -11.49, 0.0], ["Rh", 15.33, -7.67, 0.0], ["Rh", 13.42, -11.49, 1.92], ["Rh", 7.66, -3.84, -7.66], ["Rh", 5.75, -9.58, -3.83], ["Rh", 15.33, -0.01, -3.82], ["Rh", 15.33, 0.0, -0.01], ["Rh", 7.66, -1.92, -1.92], ["Rh", 7.67, -3.83, 3.83], ["Rh", 9.58, -3.83, 5.75], ["Ir", 17.24, -3.83, -9.57], ["Ir", 17.24, -5.75, -7.66], ["Ir", 17.24, -7.67, -5.74], ["Ir", 15.33, -11.49, -3.83], ["Ir", 17.25, -9.58, -3.83], ["Ir", 19.16, -7.66, -3.82], ["Ir", 15.33, -13.41, -1.91], ["Ir", 19.16, -9.58, -1.91], ["Ir", 11.49, -5.75, -9.58], ["Ir", 13.41, -3.83, -9.57], ["Ir", 15.32, -1.92, -9.57], ["Ir", 9.58, -9.58, -7.66], ["Ir", 11.49, -7.67, -7.66], ["Ir", 13.41, -5.75, -7.66], ["Ir", 15.33, -3.83, -7.65], ["Ir", 9.59, -11.49, -5.75], ["Ir", 11.5, -9.58, -5.74], ["Ir", 13.41, -7.67, -5.75], ["Ir", 15.33, -5.75, -5.74], ["Ir", 17.24, -3.83, -5.74], ["Ir", 9.58, -13.41, -3.83], ["Ir", 11.5, -11.5, -3.83], ["Ir", 13.41, -9.58, -3.83], ["Ir", 15.33, -7.66, -3.82], ["Ir", 17.24, -5.75, -3.83], ["Ir", 9.58, -15.33, -1.91], ["Ir", 11.5, -13.41, -1.91], ["Ir", 13.42, -11.5, -1.91], ["Ir", 15.33, -9.58, -1.91], ["Ir", 17.24, -7.67, -1.91], ["Ir", 15.32, -11.49, 0.0], ["Ir", 17.24, -9.58, 0.0], ["Ir", 19.15, -7.66, 0.0], ["Ir", 5.75, -7.67, -9.58], ["Ir", 7.66, -5.74, -9.57], ["Ir", 9.58, -3.84, -9.57], ["Ir", 5.75, -9.58, -7.66], ["Ir", 7.67, -7.66, -7.66], ["Ir", 9.58, -5.74, -7.66], ["Ir", 11.49, -3.83, -7.66], ["Ir", 13.4, -1.92, -7.66], ["Ir", 15.33, 0.0, -7.65], ["Ir", 5.75, -11.5, -5.75], ["Ir", 7.67, -9.58, -5.75], ["Ir", 11.5, -5.75, -5.74], ["Ir", 13.41, -3.84, -5.74], ["Ir", 15.32, -1.92, -5.74], ["Ir", 7.67, -11.49, -3.83], ["Ir", 9.57, -9.58, -3.83], ["Ir", 11.5, -7.67, -3.83], ["Ir", 13.41, -5.75, -3.83], ["Ir", 15.33, -3.83, -3.82], ["Ir", 7.67, -13.41, -1.91], ["Ir", 9.58, -11.49, -1.92], ["Ir", 11.5, -9.58, -1.91], ["Ir", 13.41, -7.67, -1.92], ["Ir", 15.33, -5.75, -1.91], ["Ir", 17.24, -3.84, -1.91], ["Ir", 7.67, -15.32, 0.0], ["Ir", 9.58, -13.41, 0.0], ["Ir", 13.42, -9.58, 0.0], ["Ir", 17.24, -5.75, 0.0], ["Ir", 15.33, -9.58, 1.92], ["Ir", 17.24, -7.67, 1.92], ["Ir", 3.83, -7.66, -7.66], ["Ir", 5.75, -5.75, -7.66], ["Ir", 5.75, -7.67, -5.75], ["Ir", 7.66, -5.75, -5.74], ["Ir", 9.58, -3.84, -5.74], ["Ir", 11.49, -1.92, -5.74], ["Ir", 13.41, 0.0, -5.74], ["Ir", 7.66, -7.66, -3.83], ["Ir", 9.58, -5.75, -3.83], ["Ir", 11.49, -3.83, -3.83], ["Ir", 13.41, -1.92, -3.83], ["Ir", 5.75, -11.49, -1.92], ["Ir", 7.67, -9.58, -1.91], ["Ir", 9.58, -7.66, -1.92], ["Ir", 11.5, -5.75, -1.92], ["Ir", 13.41, -3.83, -1.91], ["Ir", 15.33, -1.92, -1.91], ["Ir", 7.67, -11.49, 0.0], ["Ir", 9.58, -9.58, 0.0], ["Ir", 11.5, -7.67, 0.0], ["Ir", 13.41, -5.75, 0.0], ["Ir", 15.33, -3.83, 0.0], ["Ir", 7.67, -13.41, 1.91], ["Ir", 9.59, -11.49, 1.92], ["Ir", 11.5, -9.59, 1.91], ["Ir", 13.41, -7.67, 1.92], ["Ir", 15.33, -5.75, 1.92], ["Ir", 17.25, -3.83, 1.92], ["Ir", 13.41, -9.58, 3.84], ["Ir", 15.33, -7.66, 3.83], ["Ir", 17.25, -5.75, 3.83], ["Ir", 3.83, -5.75, -5.75], ["Ir", 5.75, -3.83, -5.75], ["Ir", 7.67, -1.92, -5.75], ["Ir", 3.83, -7.66, -3.83], ["Ir", 5.74, -5.75, -3.83], ["Ir", 7.66, -3.83, -3.84], ["Ir", 9.58, -1.92, -3.84], ["Ir", 11.5, 0.0, -3.83], ["Ir", 13.41, 1.91, -3.83], ["Ir", 5.75, -7.66, -1.92], ["Ir", 7.66, -5.74, -1.91], ["Ir", 9.58, -3.83, -1.92], ["Ir", 11.49, -1.92, -1.91], ["Ir", 13.41, 0.0, -1.91], ["Ir", 5.75, -9.58, -0.01], ["Ir", 7.67, -7.66, 0.0], ["Ir", 9.58, -5.75, 0.0], ["Ir", 11.5, -3.83, 0.0], ["Ir", 13.41, -1.92, 0.0], ["Ir", 5.75, -11.5, 1.92], ["Ir", 7.67, -9.58, 1.92], ["Ir", 9.58, -7.66, 1.92], ["Ir", 11.5, -5.75, 1.92], ["Ir", 13.41, -3.83, 1.92], ["Ir", 15.33, -1.92, 1.92], ["Ir", 7.67, -11.49, 3.83], ["Ir", 9.58, -9.58, 3.83], ["Ir", 11.5, -7.67, 3.83], ["Ir", 13.41, -5.75, 3.83], ["Ir", 15.33, -3.83, 3.83], ["Ir", 13.41, -7.66, 5.75], ["Ir", 15.33, -5.75, 5.75], ["Ir", 17.25, -3.83, 5.75], ["Ir", 19.16, -7.67, 3.83], ["Ir", 3.83, -3.83, -3.83], ["Ir", 5.75, -1.92, -3.83], ["Ir", 7.66, -0.01, -3.83], ["Ir", 3.83, -5.75, -1.91], ["Ir", 5.75, -3.83, -1.91], ["Ir", 9.58, 0.0, -1.91], ["Ir", 11.49, 1.91, -1.91], ["Ir", 13.41, 3.83, -1.91], ["Ir", 3.84, -7.66, 0.0], ["Ir", 5.74, -5.75, 0.0], ["Ir", 7.67, -3.83, 0.01], ["Ir", 9.58, -1.92, 0.0], ["Ir", 11.5, 0.0, 0.0], ["Ir", 13.41, 1.91, 0.0], ["Ir", 5.75, -7.66, 1.91], ["Ir", 7.67, -5.75, 1.91], ["Ir", 9.58, -3.83, 1.92], ["Ir", 11.49, -1.92, 1.92], ["Ir", 13.41, 0.0, 1.92], ["Ir", 5.75, -9.58, 3.83], ["Ir", 7.67, -7.66, 3.83], ["Ir", 9.58, -5.75, 3.83], ["Ir", 11.49, -3.83, 3.83], ["Ir", 13.41, -1.92, 3.83], ["Ir", 15.33, 0.0, 3.83], ["Ir", 5.75, -11.5, 5.75], ["Ir", 7.67, -9.58, 5.75], ["Ir", 9.58, -7.66, 5.75], ["Ir", 11.49, -5.75, 5.75], ["Ir", 13.41, -3.83, 5.76], ["Ir", 15.33, -1.92, 5.75], ["Ir", 11.5, -7.67, 7.66], ["Ir", 13.41, -5.75, 7.66], ["Ir", 15.33, -3.83, 7.66], ["Ir", 1.92, -3.83, -1.92], ["Ir", 3.84, -1.91, -1.91], ["Ir", 5.75, 0.0, -1.91], ["Ir", 3.84, -3.83, 0.0], ["Ir", 5.75, -1.92, 0.0], ["Ir", 7.66, -0.01, 0.0], ["Ir", 9.58, 1.92, 0.0], ["Ir", 11.5, 3.83, 0.0], ["Ir", 3.83, -5.75, 1.91], ["Ir", 5.75, -3.83, 1.92], ["Ir", 7.66, -1.92, 1.91], ["Ir", 9.58, 0.0, 1.92], ["Ir", 11.5, 1.92, 1.92], ["Ir", 3.84, -7.66, 3.83], ["Ir", 5.75, -5.75, 3.83], ["Ir", 9.58, -1.91, 3.83], ["Ir", 11.49, 0.0, 3.83], ["Ir", 5.75, -7.66, 5.75], ["Ir", 7.66, -5.75, 5.75], ["Ir", 11.5, -1.92, 5.75], ["Ir", 5.75, -9.58, 7.66], ["Ir", 7.67, -7.66, 7.66], ["Ir", 9.58, -5.75, 7.66], ["Ir", 1.92, -1.92, 0.0], ["Ir", 3.83, 0.0, 0.0], ["Ir", 5.75, 1.92, 0.0], ["Ir", 1.92, -3.83, 1.92], ["Ir", 3.83, -1.92, 1.92], ["Ir", 5.75, 0.0, 1.92], ["Ir", 3.84, -3.83, 3.83], ["Ir", 3.83, -5.75, 5.75], ["Ir", 3.83, -7.66, 7.66], ["Ir", 17.24, -1.92, -11.49]]}, "notes_on_the_results": {"doubts": ["In r²SCAN, PBEsol and LDA a higher range of η moves the value by over 20%."]}, "run_times": ["relaxations with the learned potential PET-MAD, and not DFT, 4 runs (208 atoms): 17 to 32 s each on 4 vCPUs (AMD EPYC, Intel Xeon).", "PBEsol relaxation, in VASP, 4 runs (208 atoms): 1,807 to 2,025 s each on 32 vCPUs (AMD EPYC, Intel Xeon).", "r²SCAN single point with optical matrix elements, in VASP, 6 runs (208 atoms): 3,081 to 6,041 s each on 32 vCPUs (AMD EPYC, Intel Xeon).", "PBEsol single point with optical matrix elements, in VASP, 6 runs (208 atoms): 2,370 to 6,444 s each on 32 vCPUs (AMD EPYC).", "LDA single point with optical matrix elements, in VASP, 6 runs (208 atoms): 1,721 to 8,011 s each on 32 vCPUs (AMD EPYC, Intel Xeon)."]}